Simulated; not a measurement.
{"formula": "Ti4Cr2Ga3C3", "space_group": "C2/c", "property": "magnetic ground state among collinear orders", "method": {"name": "r²SCAN", "program": "dft", "known_error": "On metals of V to Ni other than oxides and halides in our tests, it told rightly whether a magnet has a net moment or is an antiferromagnet in 82 of 96, made strong magnets' net moments 14% too large on average, and gave moments to 13 of 22 that have no magnetic order. Its competing phases and elements may have used any of our builds. Put on one zero, their energies agreed within 0.13 meV per atom in nine of ten, but about one magnetic run in fifty ended in another state."}, "notes": ["The moments are spins alone, and a site's is that within a sphere whose radius is about 0.4 of its atom's shortest bond.", "A label such as Ga1 counts that element's sites, in the structure's order.", "r²SCAN puts the magnetic metals Cr, Fe and Co too low in energy beside many of their compounds, so one that has been made can seem unstable, most of all where that element is among its competing phases.", "Plain r²SCAN's moments in the antiferromagnetic metals that we tested were about right where the measured ones are large, but 1 to 2 μB too high where those are about 2 μB or less. Plain r²SCAN also gives moments, small or large, to many metals that have no magnetic order."], "caution": "Some of these results are doubtful; see the notes after them.", "structure": {"cell": {"a": 9.009, "b": 5.205, "c": 13.335, "beta": 103.03}, "sites": [["Ti", "8f", 0.1136, 0.081, 0.0902], ["Ti", "8f", 0.2187, 0.0846, 0.4098], ["Cr", "8f", 0.058, 0.4152, 0.9194], ["Ga", "4e", 0, 0.8877, 0.25], ["Ga", "8f", 0.1523, 0.4311, 0.2493], ["C", "4c", 0.25, 0.25, 0], ["C", "8f", 0.0824, 0.2527, 0.5]], "relaxed_in": "r²SCAN", "starting_structure": "a calculated one from the Open Quantum Materials Database"}, "values": {"magnetic_order": "antiferromagnetic", "kind_of_order_is_decided_in_this_method": true, "net_moment_μB_per_formula_unit": 0.0, "site_moments_μB": {"Cr": [1.49, -1.49], "Ga1": [0.05, -0.05], "Ga2": [0.05, -0.05]}, "list_of_orders": [{"order": "the ground state's order (spins opposed in all of the Cr–Cr pairs at 2.68 Å, all at 4.05 Å and none at 4.40 Å)", "energy_meV_per_magnetic_atom": -54}, {"order": "spins opposed in none of the Cr–Cr pairs at 2.68 Å, all at 4.05 Å and none at 4.40 Å", "energy_meV_per_magnetic_atom": -54}, {"order": "spins opposed in none of the Cr–Cr pairs at 2.68 Å, all at 4.05 Å and all at 4.40 Å", "energy_meV_per_magnetic_atom": -28}, {"order": "spins opposed in none of the Cr–Cr pairs at 2.68 Å, half at 4.05 Å and none at 4.40 Å (1.2 μB on Cr)", "energy_meV_per_magnetic_atom": -21}, {"order": "parallel spins (1.1 μB on Cr)", "energy_meV_per_magnetic_atom": 0}]}, "ground_state": {"method": "r²SCAN", "program": "dft", "energy_above_hull_meV_per_atom": 56}, "notes_on_the_results": {"notes": ["By their coarse meshes of k-points, the list's energies can be several meV off.", "Spins are opposed in all of the Cr–Cr pairs at 2.74 Å. The spins form (001) layers 2.1 to 4.4 Å apart, two up and two down.", "This is the lowest state found from 17 collinear starts. The list's distances and energies, per Cr, are from rougher runs with fewer k-points, on the structure relaxed from parallel spins. With the two compared states relaxed and with the full k-points, this state lies 64 meV per Cr below parallel spins. The list leaves out further states, from −14.2 up."]}}